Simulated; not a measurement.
{"formula": "ScRuAl4", "space_group": "Pmma", "property": "plasma frequency and Fermi velocity", "method": {"name": "r²SCAN", "program": "The DFT code and BoltzTraP2 26.3.1", "known_error": "In our tests on 28 metals, its plasma frequencies missed the measured ones by 13% in the median and were mostly too high, most of all in the magnets Fe and FeSn, at 1.7 and 2.6 times the measured."}, "notes": ["BoltzTraP2 interpolated the bands from 1176 irreducible k-points. The sums over the Fermi surface are at 300 K, without spin–orbit coupling. The plasma frequency is Drude's, unscreened. All electrons are taken to have one mean free path λ, which isn't calculated. Correlations that make electrons heavier are left out."], "values": {"plasma_frequency_eV": 3.85, "rms_fermi_velocity_1e5_m_per_s": 5.56, "resistivity_times_mean_free_path_1e-16_ohm_m2": 19.3, "lowest_plasma_frequency_eV": 3.33, "highest_plasma_frequency_eV": 4.4, "resistivity_times_mean_free_path_along_best_axis_1e-16_ohm_m2": 15.2, "resistivity_times_mean_free_path_along_worst_axis_1e-16_ohm_m2": 24.9}, "structure": {"cell": {"a": 7.72, "b": 4.016, "c": 6.604}, "sites": [["Sc", "2e", 0.25, 0, 0.3817], ["Ru", "2e", 0.25, 0, 0.7937], ["Al", "2a", 0, 0, 0], ["Al", "2f", 0.25, 0.5, 0.05], ["Al", "4j", 0.0619, 0.5, 0.6886]], "relaxed_in": "r²SCAN", "starting_structure": "a calculated one from the Alexandria database"}, "ground_state": {"method": "r²SCAN", "program": "dft", "energy_above_hull_meV_per_atom": 103, "magnetic_order": "none"}, "notes_on_the_results": {"notes": ["The plasma frequency is 4.40 eV along b, 3.75 along a and 3.33 along c, with a root mean square of 3.85. On their own k-mesh, these sums have 0.31 states per eV and atom at the Fermi level.", "The resistivity times λ is 15.2 × 10⁻¹⁶ Ω m² along b, 20.2 along a and 24.9 along c, with a harmonic mean of 19.3."]}, "run_times": {"this_property": ["r²SCAN single point with band energies, 7 runs (12 atoms, 224 k-points): from 5 s (bands at 180 k-points) to 15 s (bands at 320 k-points) on 16 vCPUs, summing to 77 s.", "BoltzTraP2, band interpolation and Boltzmann transport, 4 runs (12 atoms): from 6 s (7 bands, 75 irreducible k-points) to 10 s (7 bands, 1,176 irreducible k-points) on 4 vCPUs (Intel Xeon), summing to 31 s.", "Together these used 23 vCPU-minutes."]}}